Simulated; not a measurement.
{"formula": "Hg2Mn2SF6", "space_group": "Fd-3m", "property": "refractive index and optical absorption", "method": {"name": "r²SCAN+U by independent particles, moved to HSE06's gap, without excitons, local fields, phonons or spin–orbit coupling", "program": "dft", "known_error": "We have no test on magnets, and in our tests on 54 other crystals with direct gaps over 1.2 eV, it missed the refractive index measured below the gap by 3% on average."}, "notes": ["HSE06 can hold up moments and open a false gap in a compound that is really a metal, as many with one d electron or a mixed valence are.", "The onsets share the error of HSE06's gap. We have no test on such magnets, and in our tests on 44 magnetic insulators of 3d metals HSE06 missed the measured gap by 0.7 eV on average.", "The remaining notes are on the crystal's structure and ground state.", "In our tests on five chlorides and bromides, the gap in r²SCAN with a U was up to 1.5 eV too narrow. We have tested no fluoride, whose gap may be several eV too narrow.", "r²SCAN+U can choose the wrong magnetic order, or give one to a crystal that really has none."], "caution": "Some of these results are doubtful; see the notes after them.", "structure": {"origin_choice": 2, "cell": {"a": 11.013}, "sites": [["Hg", "16c", 0, 0, 0], ["Mn", "16d", 0.5, 0.5, 0.5], ["S", "8a", 0.125, 0.125, 0.125], ["F", "48f", 0.4233, 0.125, 0.125]], "relaxed_in": "r²SCAN+U (U = 1.7 eV on Mn)", "starting_structure": "a measured one from the Crystallography Open Database"}, "values": {"refractive_index_at_long_wavelengths": 1.86, "electronic_permittivity": 3.44, "refractive_index_at_589_nm": 1.91, "abbe_number": null, "onset_of_direct_absorption_at_1_per_μm_eV": 3.19, "onset_above_band_gap_eV": 1.97, "onset_of_direct_absorption_at_10_per_μm_eV": 5.05, "direct_absorption_at_589_nm_per_μm": 0.14, "efficiency_of_an_ideal_solar_cell_0.5_μm_thick_by_direct_absorption_percent": 4.5}, "ground_state": {"method": "r²SCAN+U", "program": "dft", "energy_above_hull_meV_per_atom": 0, "magnetic_order": "antiferromagnetic"}, "notes_on_the_results": {"notes": ["Every transition is moved up by 1.05 eV, which makes the least direct gap 1.23 eV, as in HSE06. That is also its band gap.", "The transition across r²SCAN+U's least direct gap, at Γ, is forbidden or nearly so: its Kane energy 2|p|²/m is under 0.01 eV. No transition at that point up to 3.0 eV higher has a mean Kane energy of 1 eV.", "Direct absorption that is under 1 per μm, but can still matter in a thick piece, begins at the least direct gap of 1.23 eV.", "Some polarisation reaches 1 per μm at 2.94 eV, and at 3.35 eV all of them do, a spread of 0.41 eV. In between, the strongest absorption falls back to 1.7 per μm, at 3.34 eV.", "Up to 8 eV, the mean ε₂, smoothed, has peaks of 0.35 at 4.1 eV, 5.1 at 6.2 eV and 3.4 at 7.3 eV.", "Light of 589 nm lies above the direct gap, so the index there is the real part of a complex one, which we haven't tested and which can change fast with the wavelength. The mean index rises by 0.0339 from 656 to 486 nm, for an Abbe number of 26.9, which doesn't count, since the crystal absorbs at or near those wavelengths.", "Sunlight (AM1.5G) offers 38.6 mA/cm² above the band gap of 1.23 eV, of which a film 500 nm thick on a mirror, with no reflection at its front, absorbs 5.5. With only the radiative loss of a perfect absorber with that gap, a film's efficiency would be 4.5%. That is as uncertain as the absorption near the edge.", "The shift exceeds the gap that it corrects, so the strength of the absorption near the edge is uncertain. Where that absorption is strong, the index is uncertain too, even at long wavelengths. In a magnet one shift for all transitions is crude, and those within an ion's own shell, which colour many such crystals, are missing. Its magnetic order, with its orbitals, has less symmetry than the given structure, and so adds to any difference between polarisations. Domains, or warmth, would average that part out. If p, d or f levels of Hg form a band edge, spin–orbit coupling mixes them, which can brighten a weak or forbidden transition, though not one that parity forbids, and can shrink the spread between polarisations.", "The order of its spins splits polarisations that the given structure makes alike, so the spread of the onsets is unsure, and the birefringence may owe something to that order."]}, "run_times": {"this_property": ["HSE06 single point with band energies (22 atoms, 3×3×3 k-mesh, bands at 4 k-points, spin-polarised): 81 s on 16 vCPUs (AMD EPYC).", "r²SCAN+U single point with independent-particle optics, 2 runs (22 atoms, 5×5×5 k-mesh, spin-polarised): 43 s (1 k-point for the optics, 46 empty bands) and 17 min (90 empty bands) on 16 vCPUs (AMD EPYC).", "Together these used 5.2 vCPU-hours."]}}